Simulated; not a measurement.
{"formula": "Ta3MoS8", "space_group": "Cm", "property": "altermagnetism and spin splitting", "method": {"name": "r²SCAN+rVV10", "program": "dft", "known_error": "Its classing of a given order agreed with a second analysis for all 137 antiferromagnets in our tests, so it is as sure as the calculated order and structure."}, "notes": ["The values leave out spin–orbit coupling.", "The remaining notes are on the crystal's structure and ground state.", "The magnetic orders were compared without spin–orbit coupling, which is strong on Ta, and can change which is lowest.", "r²SCAN+rVV10 can give a metal moments that are too large, or that the real one lacks, and can choose the wrong order."], "values": {"is_altermagnet": false, "largest_spin_moment_within_a_sphere_μB": 0.32}, "structure": {"cell": {"a": 24.532, "b": 3.295, "c": 5.704, "beta": 94.47}, "sites": [["Ta", "2a", 0, 0, 0], ["Ta", "2a", 0.2502, 0, 0.7447], ["Ta", "2a", 0.4999, 0, 0.5018], ["Mo", "2a", 0.7503, 0, 0.2501], ["S", "2a", 0.0638, 0, 0.3541], ["S", "2a", 0.1883, 0, 0.0645], ["S", "2a", 0.3124, 0, 0.106], ["S", "2a", 0.4358, 0, 0.8114], ["S", "2a", 0.5644, 0, 0.8545], ["S", "2a", 0.6872, 0, 0.5574], ["S", "2a", 0.8135, 0, 0.5997], ["S", "2a", 0.9362, 0, 0.3109]], "relaxed_in": "r²SCAN+rVV10", "starting_structure": "a calculated one from the Materials Project"}, "ground_state": {"method": "r²SCAN+rVV10", "program": "dft", "energy_above_hull_meV_per_atom": 7, "magnetic_order": "antiferromagnetic"}, "notes_on_the_results": {"notes": ["In the calculated order, spins are parallel out to 3.29 Å, and opposed in all of the Ta1–Ta1 pairs at 5.70 Å and in 2/3 at 6.59 Å. An element's sites are numbered as they come in the structure. The real crystal's pattern can be another.", "It isn't an altermagnet, since a translation takes one spin's atoms to the other's, which makes the two spins' bands the same at every k-point. None of the orders that were searched is one."]}}